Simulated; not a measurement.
{"formula": "GdBiF6", "space_group": "Amm2", "property": "magnetic ground state among collinear orders", "method": {"name": "r²SCAN", "program": "dft", "known_error": "On compounds whose moments are Gd's in our tests, it told rightly whether a magnet has a net moment or is an antiferromagnet in 74 of 88, and gave a net moment to 14 of the 68 antiferromagnets. Its competing phases and elements may have used any of our builds. Put on one zero, their energies agreed within 0.13 meV per atom in nine of ten, but about one magnetic run in fifty ended in another state."}, "notes": ["The moments are spins alone, and a site's is that within a sphere whose radius is about 0.4 of its atom's shortest bond.", "The values with spin–orbit coupling rest on a further run, with no atom moved and the spins started along c. All the others leave it out.", "Without spin–orbit coupling, the gap in r²SCAN of a compound of Pb, Bi or Po can be far wider than the real one, as it is in PbTe and Bi₂Te₃.", "With spin–orbit coupling a gap in r²SCAN is usually too narrow, so it needn't be nearer the real one than the gap without."], "caution": "Some of these results are doubtful; see the notes after them.", "structure": {"cell": {"a": 7.125, "b": 3.736, "c": 7.821}, "sites": [["Gd", "2a", 0, 0, 0], ["Bi", "2b", 0.5, 0, 0.5054], ["F", "2a", 0, 0, 0.2988], ["F", "2b", 0.5, 0, 0.215], ["F", "4c", 0.1765, 0, 0.5939], ["F", "4c", 0.3157, 0, 0.9122]], "relaxed_in": "r²SCAN", "starting_structure": "a calculated one, made by putting other elements into a structure from the Materials Project or the Crystallography Open Database and relaxing it with the learned potential PET-OMat"}, "values": {"magnetic_order": "ferromagnetic", "kind_of_order_is_decided_in_this_method": false, "net_moment_μB_per_formula_unit": 7.0, "magnetisation_T": 0.78, "site_moments_μB": {"Gd": 6.89}, "with_spin_orbit": {"sizes_of_spin_moments_μB": {"Gd": 6.86}, "net_spin_moment_μB_per_formula_unit": 6.97}, "without_it_on_the_same_k_points": {"sizes_of_spin_moments_μB": {"Gd": 6.89}, "net_spin_moment_μB_per_formula_unit": 7.0}, "list_of_orders": [{"order": "spins opposed in none of the Gd–Gd pairs at 3.74 Å, none at 4.33 Å and all at 7.12 Å", "energy_meV_per_magnetic_atom": 0.0}, {"order": "parallel spins", "energy_meV_per_magnetic_atom": 0}, {"order": "spins opposed in none of the Gd–Gd pairs at 3.74 Å, all at 4.33 Å and all at 7.12 Å", "energy_meV_per_magnetic_atom": 0.1}, {"order": "spins opposed in none of the Gd–Gd pairs at 3.74 Å, all at 4.33 Å and none at 7.12 Å", "energy_meV_per_magnetic_atom": 0.1}, {"order": "spins opposed in all of the Gd–Gd pairs at 3.74 Å, half at 4.33 Å and none at 7.12 Å", "energy_meV_per_magnetic_atom": 0.2}]}, "ground_state": {"method": "r²SCAN", "program": "dft", "energy_above_hull_meV_per_atom": 22}, "notes_on_the_results": {"notes": ["By their coarse meshes of k-points, the list's energies can be several meV off.", "The lowest orders that were compared lie within 1 meV per magnetic atom of each other, so in this method the crystal would order only below about 10 K, if at all, unless other pairs of spins couple more strongly.", "The magnetic order is undecided, since the lowest states are too close to rank with confidence. One of them has opposed spins and no net moment, and the values are for another.", "This is the lowest state found from seven collinear starts. The list's distances and energies, per Gd, are from rougher runs with fewer k-points, on the structure relaxed from parallel spins. With the full k-points, and relaxed only where that promised a gain, the best other state lies within 0.1 meV per Gd of it. The list leaves out further states, from +0.2 up."]}}